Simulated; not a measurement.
{"title": "Cl* + H* → HCl(g), at the two atoms of one dimer (Ge–Cl and Ge–H) on Ge₀.₈₇₅Sn₀.₁₂₅(001)-2×1, strained to the lattice of Ge (−1.9%)", "sort": "recombinative desorption", "process": "epitaxy on Ge₀.₈₇₅Sn₀.₁₂₅ from the vapour, or its doping, pretreatment or contamination", "equation": "Cl* + H* → HCl(g)", "surface": "Ge₀.₈₇₅Sn₀.₁₂₅(001)-2×1, strained to the lattice of Ge (−1.9%): rows of dimers, eight to a cell. It is clean but for the reacting site. The site is the two atoms of one dimer (Ge and Ge), of which the first bears Cl and the second H. In the equation, * marks a group on the surface.", "series": [{"series": "recombinative desorption, as the crystal changes (reaction: Cl* + H* → HCl(g); face: (001)-2×1; cover of the other sites: none; strain: that of growth on Ge; at the two atoms of one dimer (Ge–Cl and Ge–H))", "what_changes": "the crystal", "here": "Ge₀.₈₇₅Sn₀.₁₂₅"}, {"series": "recombinative desorption, as the reaction changes (crystal: Ge₀.₈₇₅Sn₀.₁₂₅; face: (001)-2×1; cover of the other sites: none; site: the two atoms of one dimer; strain: that of growth on Ge)", "what_changes": "the reaction", "here": "Cl* + H* → HCl(g), at the two atoms of one dimer (Ge–Cl and Ge–H)"}, {"series": "recombinative desorption, as the cover of the other sites changes (reaction: Cl* + H* → HCl(g); crystal: Ge₀.₈₇₅Sn₀.₁₂₅; face: (001)-2×1; strain: that of growth on Ge; at the two atoms of one dimer (Ge–Cl and Ge–H))", "what_changes": "the cover of the other sites", "here": "none"}, {"series": "recombinative desorption, as the site changes (reaction: Cl* + H* → HCl(g); crystal: Ge₀.₈₇₅Sn₀.₁₂₅; face: (001)-2×1; cover of the other sites: none; strain: that of growth on Ge)", "what_changes": "the site", "here": "at the two atoms of one dimer (Ge–Cl and Ge–H)"}], "method": {"slab": "The slab has 7 atomic layers, and was built, before its strain, at the weighted mean of the r²SCAN+rVV10 lattice constants of Ge and Sn. Its atoms are in one fixed random arrangement, apart from the site's, and other arrangements would give other values. Its lowest two layers are held, as is the underside's ending of H. The top's reconstruction and cover were chosen, and weren't tested against others. For this record DFT relaxed all but the 64 held atoms of the slab's 146 (Sn₁₃Ge₉₉H₃₃Cl), in a periodic cell of 16.00 by 16.00 Å at 90° (2.56 nm²) that is 25 Å high.", "dft": "Plane-wave PAW DFT in our DFT code, with a cutoff of 510 eV (around which the plane waves fade out), the single k-point (0.25, 0.25), Gaussian smearing of 0.02 eV and a dipole correction. Each gas is one molecule in a box, at the same cutoff. Structures were converged on r²SCAN+rVV10's own forces, to 0.03 eV/Å unless a doubt says otherwise, by our optimiser, in which a learned potential only chooses the next point. Each energy is then a single point with a search for lower electronic states, magnetic ones included. The values in HSE06-D3(BJ), rev-vdW-DF2 and RPBE are such single points on r²SCAN+rVV10's structures, and not those methods' own minima or saddles. RPBE has no dispersion term, so can put a state that dispersion binds, as it does a large adsorbed molecule, far too high.", "search": "Paths were searched with the potential PET-MAD (PET-MAD-S 1.6, learned from r²SCAN without spin), with D3(BJ) added. From 3 choices of reacting atoms it relaxed 189 poses with the bonds half made, tried to climb from 3 of them to saddles, and drove the bonds from 20 other starts, and found 23 paths, repeats included. One of the lowest paths was then tried in DFT. Each saddle has a negative curvature in DFT, and was followed down on both sides. A lower path, or another reaction altogether, may exist.", "zero_point_terms": "They are harmonic, from the vibrations of 8 atoms at and around the reacting bonds, with all the others held. Each is for r²SCAN+rVV10's own states, and needn't suit a method whose value is between others."}, "known_errors": ["This sort of step missed our check against measurements. Against 6 measured barriers to the desorption of H₂ from Si, Ge and diamond, and of HCl and HBr from Ge, with zero-point terms added and the lowest of our mechanisms for each, r²SCAN+rVV10 was off by 0.33 eV on average (15% of their mean size), and too high in 4. On the same structures the error was 0.34 eV (15%) in HSE06-D3(BJ), 0.43 eV (19%) in rev-vdW-DF2, 0.49 eV (21%) in RPBE. Of 8 differences over 0.3 eV between those cases, r²SCAN+rVV10 had the right sign in 8, and was off by 0.63 eV (39%) on average. Most of the references rest on desorption peaks with an assumed prefactor, and are uncertain by about 15%. The largest misses, on diamond, are each for one mechanism. ", "In 94 random steps of this kind, a second search with two to four times the tries found a path more than 0.1 eV lower, or one with no barrier, in 6, where barriers averaged 1.0 eV. Six slower ones hadn't ended, and neither search can find a mechanism that wasn't among its routes.", "On our structures, mostly of non-metals, VASP's single points repeated 133 of r²SCAN+rVV10's barriers to 0.008 eV on average (1% of their mean size), and 159 reaction energies to 0.012 eV (1%). A finer k-mesh moved such values by under 0.01 eV on average (under 1%), and by 0.17 eV at most.", "Energies are electronic ones, extrapolated to no smearing, with no zero-point, thermal or entropy terms and no spin–orbit coupling. They hold for this slab and coverage, and the slab's size wasn't varied for this case."], "reacting_bonds": {"site_and_mechanism": "the two groups join and leave", "bonds_to_form": ["Cl146–H145"], "bonds_to_break": ["Ge12–H145"], "bonds_free_to_break_or_stay": ["Ge11–Cl146"]}, "outcome": "One saddle was found on the path. The path's largest rise is from the surface before the step to the products apart.", "values": [{"quantity": "barrier", "definition": "The energy of the saddle less that of the surface before the step.", "eV": {"r²SCAN+rVV10": 1.62, "HSE06-D3(BJ)": 1.61, "rev-vdW-DF2": 1.36, "RPBE": 1.4}, "agreement": "The slab's 3 methods with dispersion span 0.26 eV, or 16% of r²SCAN+rVV10's value.", "zero_point_term_to_add_eV": {"r²SCAN+rVV10": -0.07}}, {"quantity": "reverse barrier", "definition": "The energy of the saddle less that of the path's end.", "eV": {"r²SCAN+rVV10": 0.02, "HSE06-D3(BJ)": 0.09, "rev-vdW-DF2": 0.07, "RPBE": 0.12}, "agreement": "The slab's 3 methods with dispersion span 0.07 eV.", "zero_point_term_to_add_eV": {"r²SCAN+rVV10": -0.05}}, {"quantity": "largest rise", "definition": "Each method's own largest rise from one state to a later one, between the reactants and the products, among the states that it calculated. In r²SCAN+rVV10 it's from the surface before the step to the products apart.", "eV": {"r²SCAN+rVV10": 1.89, "HSE06-D3(BJ)": 1.83, "rev-vdW-DF2": 1.52, "RPBE": 1.4}, "agreement": "The slab's 3 methods with dispersion span 0.37 eV, or 20% of r²SCAN+rVV10's value.", "zero_point_term_to_add_eV": {"r²SCAN+rVV10": -0.06}}, {"quantity": "reaction energy", "definition": "The energy of the products apart less that of the surface before the step. It's negative where the step releases energy. The surface after is the lowest of 3 relaxed forms.", "eV": {"r²SCAN+rVV10": 1.89, "HSE06-D3(BJ)": 1.83, "rev-vdW-DF2": 1.52, "RPBE": 1.23}, "agreement": "The slab's 3 methods with dispersion agree on the sign, and span 0.37 eV, or 20% of r²SCAN+rVV10's value. RPBE, without dispersion, has the same sign as r²SCAN+rVV10.", "zero_point_term_to_add_eV": {"r²SCAN+rVV10": -0.06}}, {"quantity": "reaction energy before anything leaves", "definition": "The energy of the path's end less that of the surface before the step.", "eV": {"r²SCAN+rVV10": 1.6, "HSE06-D3(BJ)": 1.52, "rev-vdW-DF2": 1.29, "RPBE": 1.28}, "agreement": "The slab's 3 methods with dispersion agree on the sign, and span 0.31 eV, or 19% of r²SCAN+rVV10's value. RPBE, without dispersion, has the same sign as r²SCAN+rVV10.", "zero_point_term_to_add_eV": {"r²SCAN+rVV10": -0.02}}, {"quantity": "desorption energy of what leaves", "definition": "The energy of the products apart less that of the path's end. It includes the surface's relaxation afterwards, and no barrier to it was searched for.", "eV": {"r²SCAN+rVV10": 0.3, "HSE06-D3(BJ)": 0.31, "rev-vdW-DF2": 0.23, "RPBE": -0.05}, "agreement": "The slab's 3 methods with dispersion agree on the sign, and span 0.08 eV, or 27% of r²SCAN+rVV10's value. RPBE, without dispersion, has the opposite sign to r²SCAN+rVV10.", "zero_point_term_to_add_eV": {"r²SCAN+rVV10": -0.03}}], "rate_constants": {"about": "log₁₀ of rates in s⁻¹ over one saddle at one site, by harmonic transition-state theory. Each takes its method's energies, and r²SCAN+rVV10's quantum vibrations of the atoms that the zero-point terms cover, with those under 50 cm⁻¹ raised to that. The spread is that of the methods with dispersion. It isn't the whole error, since tunnelling, other paths, anharmonic motion and the other atoms' entropy are left out. None is given where a barrier is too low for the theory, or from a molecule that the method binds by under 3kT. They haven't been checked against measurements, and aren't rates of growth or etching.", "tables": [{"of": "From the surface before the step over the saddle. The products lie above this saddle, so the whole step can be far slower.", "rates": [{"celsius": 300, "log10_per_second": {"r²SCAN+rVV10": -0.7, "HSE06-D3(BJ)": -0.6, "rev-vdW-DF2": 1.6, "RPBE": 1.2}, "spread_in_decades": 2.3}, {"celsius": 400, "log10_per_second": {"r²SCAN+rVV10": 1.4, "HSE06-D3(BJ)": 1.4, "rev-vdW-DF2": 3.3, "RPBE": 3.0}, "spread_in_decades": 1.9}, {"celsius": 500, "log10_per_second": {"r²SCAN+rVV10": 2.9, "HSE06-D3(BJ)": 2.9, "rev-vdW-DF2": 4.6, "RPBE": 4.3}, "spread_in_decades": 1.7}]}, {"of": "Backwards from the path's end over the saddle. The molecule can desorb instead, so this doesn't rank gases by how readily they react.", "rates": [{"celsius": 300, "log10_per_second": {"r²SCAN+rVV10": null, "HSE06-D3(BJ)": 11.3, "rev-vdW-DF2": null, "RPBE": null}}, {"celsius": 400, "log10_per_second": {"r²SCAN+rVV10": null, "HSE06-D3(BJ)": 11.4, "rev-vdW-DF2": null, "RPBE": null}}, {"celsius": 500, "log10_per_second": {"r²SCAN+rVV10": null, "HSE06-D3(BJ)": 11.4, "rev-vdW-DF2": null, "RPBE": null}}]}]}, "states": {"about": "All of these are r²SCAN+rVV10's, unless a key names another method. An atom's number is its place in the cell, and a bonded neighbour is any atom within about 1.3 times the sum of the covalent radii, which at a saddle can be a mere contact. Energies count from the surface before the step, with any arriving gas far away. An imaginary wavenumber is from DFT's curvature along a direction that the optimiser's model gave, so its size is a lower limit. Stiff vibrations are the harmonic ones above 1300 cm⁻¹, of the atoms around the reacting bonds alone. Bader's charges are left out where their basins were doubtful, and on a slab with covalent bonds between like atoms, where their signs can mislead. Löwdin's are on another scale, and are too positive by the electrons that their orbitals miss, as their mean shows. A slab's gap and edges are those of the whole thin slab at its k-points, surface states and underside included, so they aren't the material's own. Those points omit Γ, so they can overstate even the slab's gap, and serve only to compare states. Where a molecule has no bound empty level, its LUMO is a state of its box. The dipole is the whole cell's, and is positive where its positive end is on top.", "in_order": [{"state": "the surface before the step", "is": "a minimum", "energy_eV": 0.0, "lengths_Å": {"Cl146–H145": 3.78, "Ge12–H145": 1.54, "Ge11–Cl146": 2.19}, "stiff_vibrations_per_cm": [2066], "bonded_neighbours_Å": {"Ge11": "Cl146 2.19, Ge27 2.43, Ge12 2.49, Sn23 2.63", "Ge12": "H145 1.54, Ge24 2.45, Ge28 2.47, Ge11 2.49", "H145": "Ge12 1.54", "Cl146": "Ge11 2.19"}, "loewdin_charges_e": {"Ge11": 0.24, "Ge12": 0.12, "H145": -0.01, "Cl146": -0.27, "mean of all atoms": 0.03}, "gap_eV": {"r²SCAN+rVV10": 0.68, "HSE06-D3(BJ)": 1.03}, "band_edges_from_the_vacuum_eV": {"r²SCAN+rVV10": {"highest_filled": -5.15, "lowest_empty": -4.48}, "HSE06-D3(BJ)": {"highest_filled": -5.26, "lowest_empty": -4.23}}, "dipole_e_Å": -0.18}, {"state": "the path's start", "is": "a minimum", "energy_eV": 0.0, "lengths_Å": {"Cl146–H145": 3.78, "Ge12–H145": 1.54, "Ge11–Cl146": 2.19}}, {"state": "the saddle", "is": "a saddle", "energy_eV": 1.62, "lengths_Å": {"Cl146–H145": 1.44, "Ge12–H145": 2.03, "Ge11–Cl146": 2.6}, "angles_deg": {"Ge12–H145–Cl146": 142, "Ge11–Cl146–H145": 72}, "imaginary_wavenumber_per_cm": 170, "bonded_neighbours_Å": {"Ge11": "Ge27 2.42, Ge12 2.52, Cl146 2.60, Sn23 2.61", "Ge12": "Ge24 2.49, Ge28 2.50, Ge11 2.52", "H145": "Cl146 1.44", "Cl146": "H145 1.44, Ge11 2.60"}, "loewdin_charges_e": {"Ge11": 0.16, "Ge12": -0.12, "H145": 0.19, "Cl146": -0.12, "mean of all atoms": 0.03}, "gap_eV": {"r²SCAN+rVV10": 0.69, "HSE06-D3(BJ)": 1.04}, "dipole_e_Å": 0.0}, {"state": "the path's end", "is": "a minimum", "energy_eV": 1.6, "lengths_Å": {"Cl146–H145": 1.31, "Ge12–H145": 2.6, "Ge11–Cl146": 2.89}, "stiff_vibrations_per_cm": [2567], "bonded_neighbours_Å": {"Ge11": "Ge27 2.42, Ge12 2.53, Sn23 2.61", "Ge12": "Ge24 2.51, Ge28 2.52, Ge11 2.53", "H145": "Cl146 1.31", "Cl146": "H145 1.31"}, "loewdin_charges_e": {"Ge11": 0.14, "Ge12": -0.15, "H145": 0.26, "Cl146": -0.09, "mean of all atoms": 0.03}, "gap_eV": {"r²SCAN+rVV10": 0.68, "HSE06-D3(BJ)": 1.03}, "dipole_e_Å": 0.09}, {"state": "the surface after the step", "is": "a minimum", "bonded_neighbours_Å": {"Ge11": "Ge27 2.41, Ge12 2.51, Sn23 2.60", "Ge12": "Ge11 2.51, Ge24 2.52, Ge28 2.54"}, "loewdin_charges_e": {"Ge11": 0.13, "Ge12": -0.07, "mean of all atoms": 0.03}, "gap_eV": {"r²SCAN+rVV10": 0.66, "HSE06-D3(BJ)": 1.02}, "band_edges_from_the_vacuum_eV": {"r²SCAN+rVV10": {"highest_filled": -5.02, "lowest_empty": -4.35}, "HSE06-D3(BJ)": {"highest_filled": -5.11, "lowest_empty": -4.09}}, "dipole_e_Å": 0.01}, {"state": "the leaving gas", "is": "a molecule of HCl", "lengths_Å": {"Cl146–H145": 1.28}, "stiff_vibrations_per_cm": [2972], "bonded_neighbours_Å": {"H145": "Cl146 1.28", "Cl146": "H145 1.28"}, "loewdin_charges_e": {"H145": 0.28, "Cl146": -0.19, "mean of all atoms": 0.05}, "homo_lumo_gap_eV": {"r²SCAN+rVV10": 7.77, "HSE06-D3(BJ)": 8.29}}]}, "structures": {"about": "Positions in Å of the reacting groups and the atoms that hold them, with the vacuum along +z. The slab is periodic in its plane, so two bonded atoms may be printed a cell apart. The minima and saddles are r²SCAN+rVV10's.", "the path's start": "Ge11 8.80 8.24 15.78; Ge12 11.29 8.10 15.79; Sn23 8.04 5.98 14.68; Ge24 11.88 6.01 14.66; Ge27 8.28 10.25 14.52; Ge28 12.00 10.05 14.46; H145 11.89 8.18 17.21; Cl146 8.18 8.46 17.87", "the saddle": "Ge11 8.97 8.20 15.51; Ge12 11.43 8.11 16.07; Sn23 8.01 5.92 14.67; Ge24 11.89 6.07 14.71; Ge27 8.26 10.28 14.50; Ge28 12.01 9.97 14.51; H145 10.24 8.32 17.70; Cl146 8.87 8.44 18.09", "the path's end": "Ge11 9.06 8.18 15.47; Ge12 11.49 8.12 16.17; Sn23 8.01 5.93 14.68; Ge24 11.89 6.11 14.72; Ge27 8.27 10.25 14.51; Ge28 12.02 9.95 14.52; H145 9.85 8.39 18.16; Cl146 8.55 8.48 18.29"}, "run_times": ["relaxations with the learned potential PET-MAD and D3(BJ) (146 atoms): 25 s on 8 vCPUs (AMD EPYC).", "r²SCAN+rVV10 relaxation in our DFT code, with the learned potential PET-MAD choosing the steps, 6 runs (144 to 146 atoms): 154 to 313 s each on 16 vCPUs (AMD EPYC).", "r²SCAN+rVV10 single point in our DFT code, with a search for lower electronic states, 10 runs (144 to 146 atoms): 233 to 2,016 s each on 16 vCPUs (AMD EPYC, Intel Xeon, Intel Xeon 6975P-C).", "search for the step's paths with the learned potential PET-MAD and D3(BJ) (146 atoms): 3,063 s on 16 vCPUs (AMD EPYC).", "r²SCAN+rVV10 search for saddles and their ends in our DFT code, with the learned potential PET-MAD choosing the steps (146 atoms): 2,612 s on 16 vCPUs (AMD EPYC).", "r²SCAN+rVV10 relaxation of a molecule in our DFT code, with the learned potential PET-MAD choosing the steps (2 atoms): 22 s on 8 vCPUs (AMD EPYC 9755).", "r²SCAN+rVV10 single point of a molecule in our DFT code, with a search for lower electronic states (2 atoms): 18 s on 8 vCPUs (AMD EPYC 9755).", "rev-vdW-DF2 single point of a molecule in our DFT code, with a search for lower electronic states (2 atoms): 18 s on 8 vCPUs (AMD EPYC 9755).", "RPBE single point of a molecule in our DFT code, with a search for lower electronic states (2 atoms): 12 s on 8 vCPUs (AMD EPYC 9755).", "HSE06-D3(BJ) single point of a molecule in our DFT code, with a search for lower electronic states (2 atoms): 23 s on 8 vCPUs (AMD EPYC 9755).", "rev-vdW-DF2 single point in our DFT code, with a search for lower electronic states (146 atoms): 187 s on 16 vCPUs (AMD EPYC).", "RPBE single point in our DFT code, with a search for lower electronic states (146 atoms): 350 s on 16 vCPUs (Intel Xeon).", "a run of our DFT code that needed more memory, 2 runs (144 to 146 atoms): 497 to 754 s each on 16 vCPUs (AMD EPYC, Intel Xeon 6975P-C).", "HSE06-D3(BJ) single point in our DFT code, with a search for lower electronic states (146 atoms): 1,771 s on 32 vCPUs (AMD EPYC 9755).", "rev-vdW-DF2 single points on 3 structures in our DFT code, with a search for lower electronic states (146 atoms): 1,418 s on 16 vCPUs (AMD EPYC 9755).", "RPBE single points on 3 structures in our DFT code, with a search for lower electronic states (146 atoms): 607 s on 16 vCPUs (AMD EPYC).", "HSE06-D3(BJ) single points on 3 structures in our DFT code, with a search for lower electronic states (146 atoms): 2,424 s on 32 vCPUs (AMD EPYC).", "r²SCAN+rVV10 force constants by finite differences in our DFT code, 4 runs (144 to 146 atoms): 1,240 to 3,595 s each on 16 vCPUs (AMD EPYC, Intel Xeon, Intel Xeon 6975P-C).", "r²SCAN+rVV10 force constants by finite differences in our DFT code (2 atoms): 45 s on 8 vCPUs (AMD EPYC 9755)."]}